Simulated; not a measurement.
{"formula": "CuSO4", "space_group": "C2/c", "property": "refractive index and optical absorption", "method": {"name": "r²SCAN by independent particles, moved to HSE06's gap, without excitons, local fields, phonons or spin–orbit coupling", "program": "dft", "known_error": "We have no test on magnets, and in our tests on 54 other crystals with direct gaps over 1.2 eV, it missed the refractive index measured below the gap by 3% on average."}, "notes": ["The onsets share the error of HSE06's gap. In our tests on nine magnetic oxides of copper, HSE06's gap was always wider than the measured one, by 1.4 eV on average.", "Coordinates of k are in the reciprocal axes of the conventional cell.", "The remaining notes are on the crystal's structure and ground state.", "r²SCAN can choose the wrong magnetic order, or give one to a crystal that really has none."], "caution": "Some of these results are doubtful; see the notes after them.", "values": {"refractive_index_at_long_wavelengths": 1.68, "electronic_permittivity": 2.84, "refractive_index_at_589_nm": 1.71, "refractive_index_at_589_nm_by_polarisation": {"along b": 1.66, "at 43° from a": 1.71, "at 36° from c": 1.77}, "birefringence_at_long_wavelengths": 0.105, "birefringence_at_589_nm": 0.115, "abbe_number": 31, "onset_of_direct_absorption_at_1_per_μm_eV": 4.28, "onset_above_band_gap_eV": 0.09, "onset_of_direct_absorption_at_10_per_μm_eV": 4.33, "direct_absorption_at_589_nm_per_μm": 0, "efficiency_of_an_ideal_solar_cell_0.5_μm_thick_by_direct_absorption_percent": 0.0}, "measured": ["Measured on CuSO4 (orthorhombic): refractive index 1.739 (single value listed).", "Measured on CuSO4 (hydrocyanite, orthorhombic): refractive index 1.733 (at 589 nm, single value listed).", "Measured on CuSO4 (hydrocyanite): refractive index 1.733 (at 589 nm).", "Measured on CuSO4 (Pnma): refractive index 1.733 (at 589 nm, 298 K)."], "structure": {"cell": {"a": 7.618, "b": 5.432, "c": 7.477, "beta": 97.14}, "sites": [["Cu", "4c", 0.25, 0.25, 0], ["S", "4e", 0, 0.0881, 0.25], ["O", "8f", 0.0219, 0.243, 0.091], ["O", "8f", 0.1623, 0.0637, 0.7871]], "relaxed_in": "r²SCAN", "starting_structure": "a calculated one from the Alexandria database"}, "ground_state": {"method": "r²SCAN", "program": "dft", "energy_above_hull_meV_per_atom": 6, "magnetic_order": "antiferromagnetic"}, "notes_on_the_results": {"notes": ["Every transition is moved up by 2.44 eV, which makes the least direct gap 4.27 eV, as in HSE06. The band gap in HSE06 is 4.19 eV, and without phonons nothing is absorbed between the two.", "The transition across r²SCAN's least direct gap, at the zone-boundary point k = (0.5, 0.5, −0.5), is forbidden or nearly so: its Kane energy 2|p|²/m is under 0.01 eV. No transition at that point up to 3.0 eV higher has a mean Kane energy of 1 eV. But absorption is strong just above that gap, so the transition across the least direct gap doesn't describe the edge.", "The polarisations' onsets lie close together: their spread, from where one reaches 1 per μm to where all do, is 0.03 eV.", "Up to 11 eV, the mean ε₂, smoothed by 0.1 eV, has peaks of 1.5 at 4.4 eV, 1.5 at 5.5 eV, 1.0 at 7.0 eV and 0.53 at 8.2 eV.", "The shift exceeds the gap that it corrects, so the strength of the absorption near the edge is uncertain. Where that absorption is strong, the index is uncertain too, even at long wavelengths. In a magnet one shift for all transitions is crude, and those within an ion's own shell, which colour many such crystals, are missing. Local fields, which are strong in a molecule or a molecular ion, would lower the index most along its bonds, and can halve the birefringence.", "The remaining notes are on the crystal's structure and ground state.", "The crystal lies 6 meV per atom above another structure of this formula, a measured one (COD 9009830) in space group Pnma.", "Without a U, the gap in r²SCAN of a compound with moments on an open d shell can be several times too narrow."]}, "run_times": {"this_property": ["HSE06 single point with band energies (12 atoms, 48 k-points, bands at 8 k-points, spin-polarised): 29 s on 16 vCPUs (AMD EPYC).", "r²SCAN single point with independent-particle optics (12 atoms, 256 k-points, 84 bands, k·p interpolation between the k-points, spin-polarised): 33 s on 16 vCPUs (AMD EPYC).", "r²SCAN single point with independent-particle optics (12 atoms, 256 k-points, 1 k-point for the optics, 18 empty bands, spin-polarised): 27 s on 16 vCPUs (AMD EPYC).", "Together these used 24 vCPU-minutes."]}}